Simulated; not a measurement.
{"formula": "RbCe2Br8", "space_group": "P-1", "property": "magnetic ground state among collinear orders", "method": {"name": "r²SCAN+U (U = 1 eV on Ce)", "program": "dft", "known_error": "On oxides and halides of Ce and uranium we have tested it on only two measured magnets, which are too few to give its error."}, "notes": ["The moments are spins alone, and a site's is that within a sphere whose radius is about 0.4 of its atom's shortest bond.", "The polarisation is averaged over about 0.1 eV."], "caution": "Some of these results are doubtful; see the notes after them.", "structure": {"cell": {"a": 7.177, "b": 7.236, "c": 8.705, "alpha": 82.14, "beta": 73.81, "gamma": 77.93}, "sites": [["Rb", "1a", 0, 0, 0], ["Ce", "2i", 0.3209, 0.3078, 0.4424], ["Br", "2i", 0.0767, 0.6572, 0.3332], ["Br", "2i", 0.2762, 0.928, 0.6045], ["Br", "2i", 0.3172, 0.1752, 0.1629], ["Br", "2i", 0.4009, 0.4308, 0.7186]], "relaxed_in": "r²SCAN+U (U = 1 eV on Ce)", "starting_structure": "a guess, made by putting other elements into another crystal's structure, and relaxing or resizing it with learned potentials"}, "values": {"magnetic_order": "ferromagnetic", "kind_of_order_is_decided_in_this_method": false, "net_moment_μB_per_formula_unit": 1.0, "magnetisation_T": 0.028, "site_moments_μB": {"Ce": 0.58}, "spin_polarisation_at_fermi_level_percent": 100, "whole_band_gap_of_the_insulating_spin_eV": 2.22, "list_of_orders": [{"order": "parallel spins", "energy_meV_per_magnetic_atom": 0}, {"order": "spins opposed in none of the Ce–Ce pairs at 4.53 Å, none at 4.78 Å and all at 7.73 Å", "energy_meV_per_magnetic_atom": 0.1}, {"order": "spins opposed in all of the Ce–Ce pairs at 4.53 Å, none at 4.78 Å and all at 7.73 Å", "energy_meV_per_magnetic_atom": 0.6}, {"order": "spins opposed in none of the Ce–Ce pairs at 4.53 Å, half at 4.78 Å and none at 7.73 Å", "energy_meV_per_magnetic_atom": 0.7}]}, "ground_state": {"method": "r²SCAN+U", "program": "dft", "energy_above_hull_meV_per_atom": 49}, "notes_on_the_results": {"notes": ["By their coarse meshes of k-points, the list's energies can be several meV off.", "The crystal's relaxation moved far from the starting structure.", "The crystal's relaxation began in space group C2/m with 11 atoms in the primitive cell, and didn't keep that symmetry.", "The magnetic order is undecided, since the lowest states are too close to rank with confidence. One of them has opposed spins and no net moment, and the values are for another.", "This is the lowest state, but for one that is told of below, found from 22 collinear starts. The list's distances and energies, per Ce, are from rougher runs with fewer k-points, on the structure relaxed from parallel spins. With the full k-points, and relaxed only where that promised a gain, the best other state lies within 0.1 meV per Ce of it. The list leaves out further states, from +0.8 up.", "An earlier run with moments ended about 12 meV per atom below the ground state that is given, in a state of the electrons that the final runs didn't find again. So the crystal's energy is probably too high by about that, and the differences between its magnetic orders are in doubt.", "The electrons with a U may settle in several states, and this is the lowest that a search found in this cell. The orbitals with a U have less symmetry than the starting structure, and the atoms were free to follow. An order of f orbitals can distort a crystal far more here than it really does. The moment on Ce is the spin alone, without the orbital moment, which opposes the spin and is usually larger.", "The ground state's Fermi level lies less than 0.1 eV above a gap of about 0.5 eV, with 1 electron between them for every 11 atoms, and less than 0.1 eV below a gap of about 1.0 eV, with 1 hole between them for every 11 atoms. It is a half-metal, with its gap in the minority spin.", "The crystal comes out as a metal with its U, which suits insulators: a U favours moments, and an order of charges or orbitals that would open a gap can be missed."]}}